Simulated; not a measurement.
{"formula": "Pd4ZnIn3", "space_group": "P4/mmm", "property": "relaxed structure and formation energy", "method": {"name": "r²SCAN", "program": "dft", "known_error": "On alloys and other crystals with few anions or none in our tests, it missed measured formation enthalpies by 0.05 eV per atom and volumes by 1.5% on average. Its competing phases and elements may have used any of our builds. Put on one zero, their energies agreed within 0.13 meV per atom in nine of ten, but about one magnetic run in fifty ended in another state."}, "notes": ["A learned potential took the relaxation's first steps, and DFT finished it. No distortion of lower symmetry was looked for, except any that an order of spins or orbitals brings, so the crystal may be unstable against one.", "The hull is built from a list of measured and predicted phases of these elements, in the same method. Most of those were relaxed by a learned potential and then loosely by DFT, which in a few left the potential's cell as it was.", "In our tests the cohesive energies of 22 transition metals missed by 0.4 eV per atom on average, and a compound carries its elements' errors in proportion.", "The states at the Fermi level are averaged over about 0.1 eV.", "A label such as Pd1 counts that element's sites, in the structure's order.", "The formation energy is relative to fcc Pd (ferromagnetic in r²SCAN, unlike the real metal; the moments lower that metal by about 10 meV per Pd atom), hcp Zn and tetragonal In.", "Our list of phases has no other structure of this formula, so none was compared."], "values": {"formation_energy_eV_per_atom": -0.557, "energy_above_hull_meV_per_atom": 22, "cohesive_energy_eV_per_atom": 3.69, "band_gap_eV": 0.0, "states_at_fermi_level_per_eV_per_atom": 0.33, "unenhanced_sommerfeld_coefficient_mJ_per_K2_per_mol_of_atoms": 0.78, "density_g_per_cm3": 10.47, "volume_Å3_per_atom": 16.57, "magnetic_order": "none", "dimensions_of_bonding": 3, "is_polar": false, "nearest_neighbours_Å": {"Pd–Zn": 2.68, "Pd–In": 2.8}, "neighbours": {"Pd1": "4 Zn at 2.68 Å, 4 In at 2.80 Å and 5 Pd (1 at 2.89 and 4 at 3.20 Å)", "Pd2": "8 In (4 at 2.82 and 4 at 2.83 Å) and 4 Pd at 3.20 Å", "Zn": "8 Pd at 2.68 Å and 2 In at 3.09 Å", "In1": "8 Pd at 2.83 Å and 4 In at 3.20 Å", "In2": "8 Pd (4 at 2.80 and 4 at 2.82 Å), 1 Zn at 3.09 Å and 4 In at 3.20 Å"}, "shortest_distances_of_other_pairs_Å": {"Zn–Zn": 3.2}, "lowest_mixture_of_other_formulas": [{"formula": "Pd13In9", "space_group": "P-3m1", "share_of_atoms": 0.393, "formation_energy_eV_per_atom": -0.588, "structure_is_by_analogy": true}, {"formula": "Pd2In3", "space_group": "P-3m1", "share_of_atoms": 0.357, "formation_energy_eV_per_atom": -0.556, "structure_is_from": "the Materials Project"}, {"formula": "PdZn", "space_group": "P4/mmm", "share_of_atoms": 0.25, "formation_energy_eV_per_atom": -0.596, "structure_is_from": "the Materials Project"}], "energy_above_that_mixture_meV_per_atom": 22}, "structure": {"cell": {"a": 3.199, "c": 12.951}, "sites": [["Pd", "2g", 0, 0, 0.1114], ["Pd", "2g", 0, 0, 0.3684], ["Zn", "1c", 0.5, 0.5, 0], ["In", "1d", 0.5, 0.5, 0.5], ["In", "2h", 0.5, 0.5, 0.2388]], "relaxed_in": "r²SCAN", "before_relaxation": {"source": "a calculated one from the Alexandria database", "space_group": "P4/mmm", "cell": {"a": 3.224, "c": 13.154}, "sites": [["Pd", "2g", 0, 0, 0.1111], ["Pd", "2g", 0, 0, 0.3684], ["Zn", "1c", 0.5, 0.5, 0], ["In", "1d", 0.5, 0.5, 0.5], ["In", "2h", 0.5, 0.5, 0.2392]]}}, "notes_on_the_results": {"notes": ["The relaxed crystal is itself among the listed phases, one from Alexandria.", "No lower state came from starting with parallel spins."]}, "run_times": {"relaxation_and_ground_state": ["The learned potential PET-MAD, first guess at the structure, which DFT may not use (8 atoms): 12 s on 4 vCPUs (AMD EPYC).", "r²SCAN single point, 5 runs (8 atoms): from 8 s (256 k-points, light settings) to 14 s (676 k-points) on 4 vCPUs (AMD EPYC), summing to 56 s.", "r²SCAN relaxation (8 atoms, 256 k-points, 5 steps): 16 s on 4 vCPUs (AMD EPYC).", "r²SCAN relaxation (8 atoms, 676 k-points, 7 steps): 16 s on 16 vCPUs (AMD EPYC).", "r²SCAN single point with band energies (8 atoms, 324 k-points, bands at 175 k-points): 13 s on 4 vCPUs (AMD EPYC).", "Together these used 11 vCPU-minutes."]}}